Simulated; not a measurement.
{"formula": "Cu4HfSe4", "space_group": "I-42m", "property": "relaxed structure and formation energy", "method": {"name": "r²SCAN", "program": "dft", "known_error": "On compounds other than oxides and halides in our tests, it missed measured formation enthalpies by 0.06 eV per atom and volumes by 1.6% on average. Its competing phases and elements may have used one too. Put on one zero, their energies agreed within 0.13 meV per atom in nine of ten, but about one magnetic run in fifty ended in another state."}, "notes": ["A learned potential took the relaxation's first steps, and DFT finished it. No distortion of lower symmetry was looked for, except any that an order of spins or orbitals brings, so the crystal may be unstable against one.", "The values with spin–orbit coupling rest on a further run, with no atom moved. All the others leave it out.", "The hull is built from a list of measured and predicted phases of these elements, in the same method. Most of those were relaxed by a learned potential and then loosely by DFT, which in a few left the potential's cell as it was.", "In our tests the cohesive energies of 22 transition metals missed by 0.4 eV per atom on average, and a compound carries its elements' errors in proportion.", "A label such as Cu1 counts that element's sites, in the structure's order.", "The formation energy is relative to fcc Cu, hcp Hf and trigonal Se.", "Our list of phases has no other structure of this formula, so none was compared.", "r²SCAN puts Cu's and Ag's filled d levels too high, so such a compound's gap is typically 0.6 to 1.1 eV too narrow, and can close."], "values": {"formation_energy_eV_per_atom": -0.577, "energy_above_hull_meV_per_atom": 48, "cohesive_energy_eV_per_atom": 4.14, "band_gap_eV": 1.54, "gap_is_direct": true, "least_direct_gap_eV": 1.54, "density_g_per_cm3": 6.68, "volume_Å3_per_atom": 20.67, "magnetic_order": "none", "formation_energy_with_spin_orbit_eV_per_atom": -0.575, "band_gap_with_spin_orbit_eV": 1.54, "least_direct_gap_with_spin_orbit_eV": 1.54, "dimensions_of_bonding": 3, "is_polar": false, "nearest_neighbours_Å": {"Cu–Se": 2.46, "Hf–Se": 2.52}, "neighbours": {"Cu1": "4 Se at 2.49 Å and 2 Hf at 2.85 Å [CuSe₄ tetrahedron]", "Cu2": "4 Se at 2.46 Å and 1 Hf at 2.80 Å [CuSe₄ tetrahedron, angles 107 to 114°]", "Hf": "4 Se at 2.52 Å and 6 Cu (2 at 2.80 and 4 at 2.85 Å) [HfSe₄ tetrahedron]", "Se": "4 Cu (2 at 2.46 and 2 at 2.49 Å) and 1 Hf at 2.52 Å"}, "shortest_distances_of_other_pairs_Å": {"Cu–Cu": 4.0}, "lowest_mixture_of_other_formulas": [{"formula": "Cu2HfSe3", "space_group": "C2/m", "share_of_atoms": 0.667, "formation_energy_eV_per_atom": -0.857, "structure_is_by_analogy": true}, {"formula": "Cu3Se2", "space_group": "P-42_1m", "share_of_atoms": 0.278, "formation_energy_eV_per_atom": -0.191, "structure_is_from": "the Materials Project"}, {"formula": "Cu", "share_of_atoms": 0.056}], "energy_above_that_mixture_meV_per_atom": 48}, "structure": {"cell": {"a": 5.704, "c": 11.436}, "sites": [["Cu", "4c", 0, 0.5, 0], ["Cu", "4e", 0, 0, 0.2449], ["Hf", "2a", 0, 0, 0], ["Se", "8i", 0.2446, 0.2446, 0.3729]], "relaxed_in": "r²SCAN", "before_relaxation": {"source": "a calculated one from the Alexandria database", "space_group": "I-42m", "cell": {"a": 5.746, "c": 11.56}, "sites": [["Cu", "4c", 0, 0.5, 0], ["Cu", "4e", 0, 0, 0.2433], ["Hf", "2a", 0, 0, 0], ["Se", "8i", 0.2442, 0.2442, 0.3732]]}}, "notes_on_the_results": {"notes": ["Through its 4 Se, Cu1 shares edges with 2 Hf, and corners with 12 Cu (Cu–Se–Cu 108 to 111°). Through its 4 Se, Cu2 shares an edge with 1 Hf, and corners with 12 Cu (Cu–Se–Cu 108 to 111°) and 2 Hf. Through its 4 Se, Hf shares edges with 6 Cu, and corners with 4 Cu.", "The relaxed crystal is itself among the listed phases, one from Alexandria.", "No moments survive from a start with parallel spins.", "The band gap is direct, at Γ."]}, "run_times": {"relaxation_and_ground_state": ["The learned potential PET-MAD, first guess at the structure, which DFT may not use (9 atoms): 12 s on 4 vCPUs (AMD EPYC).", "r²SCAN single point, 3 runs (9 atoms): from 11 s (32 k-points) to 15 s (75 k-points, spin-polarised) on 4 vCPUs (AMD EPYC), summing to 40 s.", "r²SCAN relaxation (9 atoms, 75 k-points, 5 steps): 25 s on 4 vCPUs (AMD EPYC).", "r²SCAN single point with band energies, 2 runs (9 atoms, 75 k-points): 17 s (bands at 8 k-points) and 23 s (bands at 38 k-points) on 4 vCPUs (AMD EPYC).", "r²SCAN+SOC single point with band energies (9 atoms, 32 k-points, bands at 9 k-points): 32 s on 4 vCPUs (AMD EPYC).", "Together these used 9.9 vCPU-minutes."]}}